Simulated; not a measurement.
{"series": "dissociative adsorption, as the crystal changes (reaction: GaCl₃(g) → GaCl₂* + Cl*; face: (000-1)-2×2 with metal adatoms; cover of the other sites: none; site: an adatom and the nearest rest atom)", "what_changes": "the crystal", "about": "These values are gathered from the members' own records, and the series may have further members that aren't given here. A pair of members is compared in the methods that have both. The methods disagree on it if two put it in opposite orders, each by more than any stated margin, and it's otherwise too close to tell if one is within that margin. Signs are counted likewise. A percentage is null where the mean size is within the margin. Agreement between methods doesn't show that they're right.", "quantities": [{"quantity": "the barrier from the lowest earlier minimum on the surface to the saddle, in eV", "methods_and_checks": ["Plane-wave PAW DFT on slabs in the DFT code, with no zero-point terms. A learned potential proposed the structures, r²SCAN+rVV10 converged them, and any other method is a single point on those. This sort of step missed our check against measurements. Against 3 measured activation energies of hydrides' and HCl's sticking on Si(001) and Ge(001), with zero-point terms added and the lowest of our mechanisms for each, r²SCAN+rVV10 was off by 0.33 eV on average (98% of their mean size), and too low in each. On the same structures the error was 0.26 eV (77%) in HSE06-D3(BJ), 0.21 eV (62%) in rev-vdW-DF2, 0.19 eV (57%) in RPBE. An apparent activation energy of sticking is only a rough measure of the saddle's energy from the gas. RPBE has no dispersion term, so can put a state that dispersion binds, as it does a large adsorbed molecule, far too high. The methods' agreement is therefore also counted without it."], "members": [{"member": "AlN, at an adatom and the nearest rest atom (bare Al and bare N)", "note": "Its own record lists a doubt. In its lowest product a fragment is also bonded to a further atom of the surface, and other members may have missed such a form. The program warned of one of its states in HSE06-D3(BJ).", "r²SCAN+rVV10": 0.65, "HSE06-D3(BJ)": 1.0, "rev-vdW-DF2": 0.37, "RPBE": 0.24}, {"member": "GaN, at an adatom and the nearest rest atom (bare Ga and bare N)", "r²SCAN+rVV10": 0.46, "HSE06-D3(BJ)": 0.42, "rev-vdW-DF2": 0.42, "RPBE": 0.23, "ωB97M-V": 0.41}, {"member": "InN, at an adatom and the nearest rest atom (bare In and bare N)", "note": "The path rises with no saddle."}], "agreement": {"margin": 0.03, "all methods but RPBE": {"on_each_member's_sign": {"agree": 2, "disagree": 0}, "on_each_pair's_order": {"agree": 0, "disagree": 1}}, "all methods": {"on_each_member's_sign": {"agree": 2, "disagree": 0}, "on_each_pair's_order": {"agree": 0, "disagree": 1}}, "HSE06-D3(BJ) against r²SCAN+rVV10": {"on_each_member's_sign": {"agree": 2, "disagree": 0}, "on_each_pair's_order": {"agree": 1, "disagree": 0}, "mean_difference": 0.155, "mean_absolute_difference_as_percent_of_the_mean_size": 35.1, "mean_absolute_difference_in_changes_between_members_as_percent_of_their_mean_size": 205.3}, "rev-vdW-DF2 against r²SCAN+rVV10": {"on_each_member's_sign": {"agree": 2, "disagree": 0}, "on_each_pair's_order": {"agree": 0, "disagree": 1}, "mean_difference": -0.16, "mean_absolute_difference_as_percent_of_the_mean_size": 28.8, "mean_absolute_difference_in_changes_between_members_as_percent_of_their_mean_size": 126.3}, "RPBE against r²SCAN+rVV10": {"on_each_member's_sign": {"agree": 2, "disagree": 0}, "on_each_pair's_order": {"agree": 0, "disagree": 0, "too_close_to_tell": 1}, "mean_difference": -0.32, "mean_absolute_difference_as_percent_of_the_mean_size": 57.7, "mean_absolute_difference_in_changes_between_members_as_percent_of_their_mean_size": 94.7}}}, {"quantity": "the largest rise on the whole way from the reactants to the products, any desorption included, in eV", "methods_and_checks": ["Plane-wave PAW DFT on slabs in the DFT code, with no zero-point terms. A learned potential proposed the structures, r²SCAN+rVV10 converged them, and any other method is a single point on those. This sort of step missed our check against measurements. Against 3 measured activation energies of hydrides' and HCl's sticking on Si(001) and Ge(001), with zero-point terms added and the lowest of our mechanisms for each, r²SCAN+rVV10 was off by 0.33 eV on average (98% of their mean size), and too low in each. On the same structures the error was 0.26 eV (77%) in HSE06-D3(BJ), 0.21 eV (62%) in rev-vdW-DF2, 0.19 eV (57%) in RPBE. An apparent activation energy of sticking is only a rough measure of the saddle's energy from the gas. RPBE has no dispersion term, so can put a state that dispersion binds, as it does a large adsorbed molecule, far too high. The methods' agreement is therefore also counted without it."], "members": [{"member": "AlN, at an adatom and the nearest rest atom (bare Al and bare N)", "note": "Its own record lists a doubt. In its lowest product a fragment is also bonded to a further atom of the surface, and other members may have missed such a form. The program warned of one of its states in HSE06-D3(BJ).", "r²SCAN+rVV10": 0.65, "HSE06-D3(BJ)": 1.0, "rev-vdW-DF2": 0.37, "RPBE": 0.24}, {"member": "GaN, at an adatom and the nearest rest atom (bare Ga and bare N)", "r²SCAN+rVV10": 0.46, "HSE06-D3(BJ)": 0.42, "rev-vdW-DF2": 0.42, "RPBE": 0.23, "ωB97M-V": 0.41}, {"member": "InN, at an adatom and the nearest rest atom (bare In and bare N)", "note": "No saddle was found. Its own record lists a doubt. In its lowest product a bond of the surface's own has opened. In its lowest product a fragment is also bonded to a further atom of the surface, and other members may have missed such a form.", "r²SCAN+rVV10": 0.5, "HSE06-D3(BJ)": 0.43, "rev-vdW-DF2": 0.43, "RPBE": 0.18}], "agreement": {"margin": 0.03, "all methods but RPBE": {"on_each_member's_sign": {"agree": 3, "disagree": 0}, "on_each_pair's_order": {"agree": 0, "disagree": 2, "too_close_to_tell": 1}}, "all methods": {"on_each_member's_sign": {"agree": 3, "disagree": 0}, "on_each_pair's_order": {"agree": 0, "disagree": 3}}, "HSE06-D3(BJ) against r²SCAN+rVV10": {"on_each_member's_sign": {"agree": 3, "disagree": 0}, "on_each_pair's_order": {"agree": 2, "disagree": 0, "too_close_to_tell": 1}, "mean_difference": 0.08, "mean_absolute_difference_as_percent_of_the_mean_size": 28.6, "mean_absolute_difference_in_changes_between_members_as_percent_of_their_mean_size": 221.1}, "rev-vdW-DF2 against r²SCAN+rVV10": {"on_each_member's_sign": {"agree": 3, "disagree": 0}, "on_each_pair's_order": {"agree": 0, "disagree": 2, "too_close_to_tell": 1}, "mean_difference": -0.13, "mean_absolute_difference_as_percent_of_the_mean_size": 24.2, "mean_absolute_difference_in_changes_between_members_as_percent_of_their_mean_size": 126.3}, "RPBE against r²SCAN+rVV10": {"on_each_member's_sign": {"agree": 3, "disagree": 0}, "on_each_pair's_order": {"agree": 1, "disagree": 1, "too_close_to_tell": 1}, "mean_difference": -0.32, "mean_absolute_difference_as_percent_of_the_mean_size": 59.6, "mean_absolute_difference_in_changes_between_members_as_percent_of_their_mean_size": 94.7}}}, {"quantity": "the saddle's energy from the gas, in eV", "methods_and_checks": ["Plane-wave PAW DFT on slabs in the DFT code, with no zero-point terms. A learned potential proposed the structures, r²SCAN+rVV10 converged them, and any other method is a single point on those. This sort of step missed our check against measurements. Against 3 measured activation energies of hydrides' and HCl's sticking on Si(001) and Ge(001), with zero-point terms added and the lowest of our mechanisms for each, r²SCAN+rVV10 was off by 0.33 eV on average (98% of their mean size), and too low in each. On the same structures the error was 0.26 eV (77%) in HSE06-D3(BJ), 0.21 eV (62%) in rev-vdW-DF2, 0.19 eV (57%) in RPBE. An apparent activation energy of sticking is only a rough measure of the saddle's energy from the gas. RPBE has no dispersion term, so can put a state that dispersion binds, as it does a large adsorbed molecule, far too high. The methods' agreement is therefore also counted without it."], "members": [{"member": "AlN, at an adatom and the nearest rest atom (bare Al and bare N)", "note": "Its own record lists a doubt. In its lowest product a fragment is also bonded to a further atom of the surface, and other members may have missed such a form. The program warned of one of its states in HSE06-D3(BJ).", "r²SCAN+rVV10": -4.66, "HSE06-D3(BJ)": -4.68, "rev-vdW-DF2": -4.5, "RPBE": -3.66}, {"member": "GaN, at an adatom and the nearest rest atom (bare Ga and bare N)", "r²SCAN+rVV10": -3.96, "HSE06-D3(BJ)": -4.4, "rev-vdW-DF2": -3.49, "RPBE": -2.63, "ωB97M-V": -4.4}, {"member": "InN, at an adatom and the nearest rest atom (bare In and bare N)", "note": "The path rises with no saddle."}], "agreement": {"margin": 0.03, "all methods but RPBE": {"on_each_member's_sign": {"agree": 2, "disagree": 0}, "on_each_pair's_order": {"agree": 1, "disagree": 0}}, "all methods": {"on_each_member's_sign": {"agree": 2, "disagree": 0}, "on_each_pair's_order": {"agree": 1, "disagree": 0}}, "HSE06-D3(BJ) against r²SCAN+rVV10": {"on_each_member's_sign": {"agree": 2, "disagree": 0}, "on_each_pair's_order": {"agree": 1, "disagree": 0}, "mean_difference": -0.23, "mean_absolute_difference_as_percent_of_the_mean_size": 5.3, "mean_absolute_difference_in_changes_between_members_as_percent_of_their_mean_size": 60.0}, "rev-vdW-DF2 against r²SCAN+rVV10": {"on_each_member's_sign": {"agree": 2, "disagree": 0}, "on_each_pair's_order": {"agree": 1, "disagree": 0}, "mean_difference": 0.315, "mean_absolute_difference_as_percent_of_the_mean_size": 7.3, "mean_absolute_difference_in_changes_between_members_as_percent_of_their_mean_size": 44.3}, "RPBE against r²SCAN+rVV10": {"on_each_member's_sign": {"agree": 2, "disagree": 0}, "on_each_pair's_order": {"agree": 1, "disagree": 0}, "mean_difference": 1.17, "mean_absolute_difference_as_percent_of_the_mean_size": 27.0, "mean_absolute_difference_in_changes_between_members_as_percent_of_their_mean_size": 47.1}}}, {"quantity": "the adsorption energy, in eV", "methods_and_checks": ["Plane-wave PAW DFT on slabs in the DFT code, with no zero-point terms. A learned potential proposed the structures, r²SCAN+rVV10 converged them, and any other method is a single point on those. This sort of step missed our check against measurements. Against 3 measured activation energies of hydrides' and HCl's sticking on Si(001) and Ge(001), with zero-point terms added and the lowest of our mechanisms for each, r²SCAN+rVV10 was off by 0.33 eV on average (98% of their mean size), and too low in each. On the same structures the error was 0.26 eV (77%) in HSE06-D3(BJ), 0.21 eV (62%) in rev-vdW-DF2, 0.19 eV (57%) in RPBE. An apparent activation energy of sticking is only a rough measure of the saddle's energy from the gas. RPBE has no dispersion term, so can put a state that dispersion binds, as it does a large adsorbed molecule, far too high. The methods' agreement is therefore also counted without it."], "members": [{"member": "AlN, at an adatom and the nearest rest atom (bare Al and bare N)", "note": "Its own record lists a doubt. In its lowest product a fragment is also bonded to a further atom of the surface, and other members may have missed such a form.", "r²SCAN+rVV10": -5.31, "HSE06-D3(BJ)": -5.67, "rev-vdW-DF2": -4.87, "RPBE": -3.9}, {"member": "GaN, at an adatom and the nearest rest atom (bare Ga and bare N)", "r²SCAN+rVV10": -4.42, "HSE06-D3(BJ)": -4.83, "rev-vdW-DF2": -3.91, "RPBE": -2.86, "ωB97M-V": -4.81}, {"member": "InN, at an adatom and the nearest rest atom (bare In and bare N)", "note": "Its own record lists a doubt. In its lowest product a bond of the surface's own has opened. In its lowest product a fragment is also bonded to a further atom of the surface, and other members may have missed such a form.", "r²SCAN+rVV10": -4.32, "HSE06-D3(BJ)": -4.7, "rev-vdW-DF2": -3.71, "RPBE": -2.71}], "agreement": {"margin": 0.03, "all methods but RPBE": {"on_each_member's_sign": {"agree": 3, "disagree": 0}, "on_each_pair's_order": {"agree": 3, "disagree": 0}}, "all methods": {"on_each_member's_sign": {"agree": 3, "disagree": 0}, "on_each_pair's_order": {"agree": 3, "disagree": 0}}, "HSE06-D3(BJ) against r²SCAN+rVV10": {"on_each_member's_sign": {"agree": 3, "disagree": 0}, "on_each_pair's_order": {"agree": 3, "disagree": 0}, "mean_difference": -0.383, "mean_absolute_difference_as_percent_of_the_mean_size": 8.2, "mean_absolute_difference_in_changes_between_members_as_percent_of_their_mean_size": 5.1}, "rev-vdW-DF2 against r²SCAN+rVV10": {"on_each_member's_sign": {"agree": 3, "disagree": 0}, "on_each_pair's_order": {"agree": 3, "disagree": 0}, "mean_difference": 0.52, "mean_absolute_difference_as_percent_of_the_mean_size": 11.1, "mean_absolute_difference_in_changes_between_members_as_percent_of_their_mean_size": 17.2}, "RPBE against r²SCAN+rVV10": {"on_each_member's_sign": {"agree": 3, "disagree": 0}, "on_each_pair's_order": {"agree": 3, "disagree": 0}, "mean_difference": 1.53, "mean_absolute_difference_as_percent_of_the_mean_size": 32.6, "mean_absolute_difference_in_changes_between_members_as_percent_of_their_mean_size": 20.2}}}, {"quantity": "the reaction energy, in eV", "methods_and_checks": ["Plane-wave PAW DFT on slabs in the DFT code, with no zero-point terms. A learned potential proposed the structures, r²SCAN+rVV10 converged them, and any other method is a single point on those. This sort of step missed our check against measurements. Against 3 measured activation energies of hydrides' and HCl's sticking on Si(001) and Ge(001), with zero-point terms added and the lowest of our mechanisms for each, r²SCAN+rVV10 was off by 0.33 eV on average (98% of their mean size), and too low in each. On the same structures the error was 0.26 eV (77%) in HSE06-D3(BJ), 0.21 eV (62%) in rev-vdW-DF2, 0.19 eV (57%) in RPBE. An apparent activation energy of sticking is only a rough measure of the saddle's energy from the gas. RPBE has no dispersion term, so can put a state that dispersion binds, as it does a large adsorbed molecule, far too high. The methods' agreement is therefore also counted without it."], "members": [{"member": "AlN, at an adatom and the nearest rest atom (bare Al and bare N)", "note": "Its own record lists a doubt. In its lowest product a fragment is also bonded to a further atom of the surface, and other members may have missed such a form.", "r²SCAN+rVV10": -5.66, "HSE06-D3(BJ)": -6.09, "rev-vdW-DF2": -5.16, "RPBE": -4.44}, {"member": "GaN, at an adatom and the nearest rest atom (bare Ga and bare N)", "r²SCAN+rVV10": -4.54, "HSE06-D3(BJ)": -5.08, "rev-vdW-DF2": -3.95, "RPBE": -3.17, "ωB97M-V": -5.05}, {"member": "InN, at an adatom and the nearest rest atom (bare In and bare N)", "note": "Its own record lists a doubt. In its lowest product a bond of the surface's own has opened. In its lowest product a fragment is also bonded to a further atom of the surface, and other members may have missed such a form.", "r²SCAN+rVV10": -4.28, "HSE06-D3(BJ)": -4.78, "rev-vdW-DF2": -3.6, "RPBE": -2.87}], "agreement": {"margin": 0.03, "all methods but RPBE": {"on_each_member's_sign": {"agree": 3, "disagree": 0}, "on_each_pair's_order": {"agree": 3, "disagree": 0}}, "all methods": {"on_each_member's_sign": {"agree": 3, "disagree": 0}, "on_each_pair's_order": {"agree": 3, "disagree": 0}}, "HSE06-D3(BJ) against r²SCAN+rVV10": {"on_each_member's_sign": {"agree": 3, "disagree": 0}, "on_each_pair's_order": {"agree": 3, "disagree": 0}, "mean_difference": -0.49, "mean_absolute_difference_as_percent_of_the_mean_size": 10.2, "mean_absolute_difference_in_changes_between_members_as_percent_of_their_mean_size": 8.0}, "rev-vdW-DF2 against r²SCAN+rVV10": {"on_each_member's_sign": {"agree": 3, "disagree": 0}, "on_each_pair's_order": {"agree": 3, "disagree": 0}, "mean_difference": 0.59, "mean_absolute_difference_as_percent_of_the_mean_size": 12.2, "mean_absolute_difference_in_changes_between_members_as_percent_of_their_mean_size": 13.0}, "RPBE against r²SCAN+rVV10": {"on_each_member's_sign": {"agree": 3, "disagree": 0}, "on_each_pair's_order": {"agree": 3, "disagree": 0}, "mean_difference": 1.33, "mean_absolute_difference_as_percent_of_the_mean_size": 27.6, "mean_absolute_difference_in_changes_between_members_as_percent_of_their_mean_size": 13.8}}}]}